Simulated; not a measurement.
{"formula": "Zr5Pb3Se", "space_group": "P6_3/mcm", "property": "surface energy and work function", "of": {"face": "(1 1 -2 2)", "termination": "Pb, with 2 Zr at 0.13 Å beneath it as cut"}, "method": {"name": "r²SCAN on a slab", "program": "dft", "known_error": "In our r²SCAN tests, work functions were 0.2 eV too low on average and up to 0.7 (37 faces of 16 crystals), and five elements' mean surface energies within 21% of measurement; compounds' are untested."}, "notes": ["The surface stress is rough: in our test on one face of a metal, it went from 0.8 to 1.9 N/m with the mesh and the thickness.", "The cut breaks 18.7 Zr–Pb (3.00 to 3.27 Å), 10.0 Zr–Zr (3.06 to 3.61 Å) and 3.7 Zr–Se (2.74 Å) bonds per nm², besides 3.7 Pb–Pb (3.57 Å) and 1.2 Se–Se (3.06 Å) contacts, for the two new faces together.", "The slab is bare and stoichiometric. A learned potential (PET-OMat) chose its cut and starting positions, from which r²SCAN relaxed it. A reconstruction may have been missed, and no other thickness was tried.", "The values leave out spin–orbit coupling."], "structure": {"cell": {"a": 8.714, "c": 6.119}, "sites": [["Zr", "4d", "1/3", "2/3", 0], ["Zr", "6g", 0.261, 0, 0.25], ["Pb", "6g", 0.605, 0, 0.25], ["Se", "2b", 0, 0, 0]], "relaxed_in": "r²SCAN", "starting_structure": "a calculated one from the Open Quantum Materials Database", "slab": {"atoms": 90, "thickness_A": 12.5, "surface_cell": {"a": 10.65, "b": 15.09, "gamma": 90.0}}}, "values": {"surface_energy_J_per_m2": 1.16, "work_function_eV": 3.89, "tensile_surface_stress_averaged_over_directions_N_per_m": 1.7, "outer_atoms_move_out_from_slab_middle_A": {"Pb": 0.01}}, "ground_state": {"method": "r²SCAN", "program": "dft", "energy_above_hull_meV_per_atom": 0, "magnetic_order": "none"}, "run_times": {"this_property": ["The learned potential PET-OMat, first guess at the structure, which DFT may not use (18 atoms): 12 s on 4 vCPUs (Intel Xeon).", "The learned potential PET-OMat, screening and relaxations of candidate slabs, 4 runs: from 47 s (at most 112 atoms, 1 face) to 3.4 min (at most 112 atoms, 11 faces) on 16 vCPUs, summing to 6.0 min.", "r²SCAN relaxation in a fixed cell, 5 runs (cell with vacuum): from 32 s (36 atoms, 25 k-points, 4 steps) to 2.4 min (90 atoms, 12 k-points, 6 steps) on 16 vCPUs (AMD EPYC), summing to 7.2 min.", "r²SCAN single point, 9 runs: from 16 s (18 atoms, 539 k-points) to 3.5 min (90 atoms, 24 k-points, cell with vacuum) on 16 vCPUs (AMD EPYC), summing to 12 min.", "Together these used 6.7 vCPU-hours.", "These runs were for 5 cuts of its faces together."]}}